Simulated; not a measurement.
{"material": "I4/mcm Ta₂B(211) on I-4 Ni₃P(100)", "family": "joints between two conductors", "design": {"substrate": "Ni3P", "film": "Ta2B", "fit": 1}, "method": "One abrupt interface between two stoichiometric slabs in vacuum, at 0 K, with the film strained to the substrate. Indices are on the axes of each space group's standard setting. Each crystal was relaxed beforehand in r²SCAN+rVV10 in VASP. The learned potential PET-MAD ranked its faces and endings, and with D3 chose the arrangement, and but for magnetic metals and some other magnets set the film's thinning and inner displacements and each slab's far face, which DFT holds as they are. r²SCAN+rVV10 in our DFT code (PAW, 480 eV, dipole correction) relaxed up to 6 Å on each side of the interface, and the same atoms of each slab alone, for up to three pairs of endings. The values are those of the pair with the highest work of separation less the cost of its two cuts, which is the potential's less what the bare slabs gain in DFT.", "check_against_measurements": {"summary": "The works were compared with published values for 30 pairs. The 6 pairs of solid elements, whose values rest on estimated surface energies, were 0.27 J/m² off (root mean square), but the 24 of a metal on a carbide, nitride or boride, mostly measured as liquid drops and then raised by 28% (the median by which the solid metals' calculated surface energies exceed their liquids' measured surface tensions), were 1.3 J/m² too high on average, and their differences hardly beat predicting none (1.15 against 1.26 J/m²). The work functions of 41 faces, nearly all of elements, were 0.31 eV off, and 0.11 eV too low on average. Works between other compounds, and the distance, are unchecked. About a fifth of the library was added after this comparison: most of its magnets, ordered alloys and semimetals, every crystal of over 24 atoms, and those with Pr, Nd or a noble gas.", "properties": {"work of separation": {"bar": "missed, with an error in a change of 1.18 J/m², against a bar of 0.45 and 1.44 for predicting no change", "least_change_taken_as_resolved": "1.45 J/m²"}, "contact potential": {"bar": "missed, with an error in a change of 0.41 eV, against a bar of 0.30 and 0.82 for predicting no change", "least_change_taken_as_resolved": "0.45 eV"}}}, "warnings": ["Nothing tests how far the two crystals would react in time, or whether this interface could be grown. Other faces, endings or oxygen contents can give very different values."], "caution": "Some of these results are doubtful; see the notes after them.", "substrate": {"formula": "Ni3P", "space_group": "I-4", "lattice_lengths_A": [8.844, 8.844, 4.317], "face": "(100)", "cells_in_the_ending": 1, "outer_planes_before_relaxing": "Ni₂, NiP at 0.7 Å, NiP at 1.3 Å, Ni₂ at 1.9 Å (the cut goes through a plane of Ni₃, and leaves it partly filled, with Ni₂)", "on_the_relaxed_bare_face": "each element's outermost atom lies at a depth of 0.0 Å for Ni and 0.4 Å for P", "bare_work_function_eV": 4.75}, "film": {"formula": "Ta2B", "space_group": "I4/mcm", "lattice_lengths_A": [5.768, 5.768, 4.861], "face": "(211)", "cells_in_the_ending": 1, "outer_planes_before_relaxing": "TaB, Ta₂ at 0.6 Å, TaB at 1.0 Å, TaB at 2.4 Å", "on_the_relaxed_bare_face": "each element's outermost atom lies at a depth of 0.0 Å for B and 0.1 Å for Ta", "note": "The lattice lengths are the unstrained crystal's, and the bare levels the strained film's.", "bare_work_function_eV": 4.64}, "fit": "2 cells of Ta₂B(211) on 2 of Ni₃P(100), with [11-3] along [001], in 76.4 Å² and 168 atoms; the film is strained by +4.3% and +3.2% in the plane and −1.7% along its normal", "values": {"work_of_separation_J_per_m2": 5.02, "shortest_distance_across_A": 1.92, "contact_potential_eV": -0.11}, "standard_errors": {"work_of_separation_J_per_m2": 0.18, "contact_potential_eV": 0.05, "shortest_distance_across_A": 0.04}, "definitions": {"work_of_separation_J_per_m2": "The energy to part the interface into two relaxed slabs, with the film still strained.", "shortest_distance_across_A": "The shortest distance between an atom of the substrate and one of the film.", "contact_potential_eV": "The film's work function less the substrate's, on the bare faces that join.", "standard_errors": "Rough allowances for tied endings, a field in a slab, charge in r²SCAN's bands or a semimetal's gap on the k-mesh. They aren't statistical, and leave out the method's own error."}, "search": ["the learned potential PET-MAD, with D3's dispersion, relaxed 96 placings of 3 pairs of endings, and has a work of separation of 5.08 J/m² for this one", "Ni₃P ends, before relaxing and in one cell of its face, in Ni₂, NiP at 0.7 Å, NiP at 1.3 Å, Ni₂ at 1.9 Å (the cut goes through a plane of Ni₃, and leaves it partly filled, with Ni₂)", "Ta₂B ends, before relaxing and in one cell of its face, in TaB, Ta₂ at 0.6 Å, TaB at 1.0 Å, TaB at 2.4 Å"], "other_endings": ["in the same DFT with Ni₃P ending in Ni, NiP at 0.4 Å, Ni at 0.7 Å, NiP at 1.3 Å (the cut goes through a plane of Ni₂, and leaves it partly filled, with Ni), which ranks 0.18 J/m² behind: contact potential −0.15 eV and work of separation 4.84 J/m², with a bare work function of 4.79 eV for Ni₃P and B–P nearest across (its joined cell's furthest atom, of P, moved 0.85 Å)", "in the same DFT with Ni₃P ending in NiP, Ni at 0.4 Å, Ni₂ at 0.8 Å, Ni at 1.2 Å, which ranks 0.27 J/m² behind: contact potential −0.20 eV and work of separation 4.67 J/m², with a bare work function of 4.84 eV for Ni₃P and B–P nearest across (its joined cell's furthest atom, of Ni, moved 0.68 Å)", "another pair of endings ties with the first, in this ranking or in the potential's alone, so its values could have come first"], "bonding": "shortest distance across 1.92 Å (B–Ni, the film's atom first); contacts within 1.17 times their covalent radii and 0.7 Å of both atoms' shortest: B–Ni 10.5 per nm² at 1.92–2.22 Å, Ta–Ni 26.2 per nm² at 2.52–3.16 Å, Ta–P 14.4 per nm² at 2.57–3.23 Å", "structure": {"cell_A": [[-8.634, 0.0, 0.0], [-4.317, -8.844, 0.0], [0.0, 0.0, 40.32]], "symbols": "Ni Ni P Ni Ni P Ni Ni Ni Ni P Ni Ni P Ni Ni Ni Ni P Ni Ni P Ni Ni Ni Ni P Ni Ni P Ni Ni Ni Ni P Ni Ni P Ni Ni Ni Ni P Ni Ni P Ni Ni Ni Ni P Ni Ni P Ni Ni Ni Ni P Ni Ni P Ni Ni Ni Ni P Ni Ni P Ni Ni Ni Ni P Ni Ni P Ni Ni Ni Ni P Ni Ni P Ni Ni Ni Ni P Ni Ni P Ni Ni B Ta Ta Ta Ta B B Ta Ta Ta Ta B B Ta Ta Ta Ta B B Ta Ta Ta Ta B B Ta Ta Ta Ta B B Ta Ta Ta Ta B B Ta Ta Ta Ta B B Ta Ta Ta Ta B B Ta Ta Ta Ta B B Ta Ta Ta Ta B B Ta Ta Ta Ta B B Ta Ta Ta Ta B", "substrate_atoms": 96, "positions_from_the_learned_potential_A": [[-6.55, -8.06, 7.45], [-8.62, -0.94, 7.66], [-5.34, -6.36, 7.57], [-7.57, -5.7, 7.86], [-7.6, -3.2, 8.39], [-5.48, -2.55, 8.35], [-8.56, -7.82, 8.83], [-6.53, -0.8, 9.11], [-5.33, -4.66, 9.02], [-6.42, -6.86, 9.65], [-7.48, -4.83, 9.9], [-8.65, -1.56, 10.07], [-6.43, -2.97, 10.56], [-5.33, -8.45, 10.61], [-4.32, -6.33, 10.98], [-7.48, -8.56, 11.29], [-4.34, -3.78, 11.46], [-6.45, -5.39, 11.79], [-7.65, -1.92, 12.04], [-5.53, -1.2, 12.21], [-5.5, -7.65, 12.75], [-7.64, -6.94, 12.89], [-6.44, -3.44, 13.14], [-4.36, -5.1, 13.45], [-7.45, -0.29, 13.65], [-4.34, -2.47, 13.95], [-5.31, -0.43, 14.36], [-6.45, -5.91, 14.41], [-8.61, -7.34, 14.92], [-7.47, -4.01, 15.01], [-6.45, -2.07, 15.36], [-5.28, -4.22, 15.88], [-6.49, -8.22, 15.93], [-8.51, -0.94, 16.05], [-5.44, -6.34, 16.52], [-7.58, -5.63, 16.49], [-7.5, -3.31, 17.39], [-5.4, -2.6, 17.41], [-8.59, -7.8, 17.48], [-6.59, -0.82, 17.48], [-5.29, -3.94, 19.47], [-6.46, -7.03, 18.32], [-7.71, -3.8, 19.66], [-8.69, -1.36, 18.53], [-6.61, -1.94, 19.66], [-5.47, -8.46, 19.58], [-4.37, -6.34, 19.6], [-8.52, -7.47, 20.05], [-10.86, -8.06, 7.45], [-4.3, -0.94, 7.66], [-9.65, -6.36, 7.57], [-3.25, -5.7, 7.86], [-3.29, -3.2, 8.39], [-9.79, -2.55, 8.35], [-4.24, -7.82, 8.83], [-2.22, -0.8, 9.11], [-9.65, -4.66, 9.02], [-10.74, -6.86, 9.65], [-3.16, -4.83, 9.9], [-4.33, -1.56, 10.07], [-2.11, -2.97, 10.56], [-9.64, -8.45, 10.61], [-8.64, -6.33, 10.98], [-11.8, -8.56, 11.29], [-8.66, -3.78, 11.46], [-10.76, -5.39, 11.79], [-3.33, -1.92, 12.04], [-1.21, -1.2, 12.21], [-9.81, -7.65, 12.75], [-11.95, -6.94, 12.89], [-2.12, -3.44, 13.14], [-8.67, -5.1, 13.45], [-3.14, -0.29, 13.65], [-8.65, -2.47, 13.95], [-1.0, -0.43, 14.36], [-10.77, -5.91, 14.41], [-4.31, -7.33, 14.93], [-3.18, -4.04, 15.02], [-2.21, -2.0, 15.26], [-9.61, -4.17, 15.86], [-10.8, -8.05, 15.82], [-4.29, -1.0, 16.22], [-9.75, -6.26, 16.56], [-3.24, -5.6, 16.72], [-3.28, -3.13, 17.22], [-1.19, -2.31, 17.08], [-4.21, -7.85, 17.5], [-2.36, -0.71, 18.05], [-9.78, -3.76, 18.63], [-10.55, -6.32, 18.93], [-3.25, -4.61, 18.82], [-4.38, -1.38, 19.01], [-2.7, -2.8, 20.16], [-9.99, -8.51, 18.93], [-8.23, -5.58, 18.72], [-11.91, -8.46, 19.73], [-6.3, -6.26, 32.87], [-10.36, -6.75, 32.75], [-4.82, -8.23, 32.64], [-7.64, -8.29, 32.52], [-4.13, -5.19, 32.29], [-1.53, -1.51, 32.24], [-10.84, -5.46, 30.81], [-6.17, -6.17, 30.6], [-9.16, -7.46, 30.42], [-12.05, -7.62, 30.37], [-2.02, -0.12, 30.08], [-3.88, -5.19, 29.92], [-6.49, -4.79, 28.62], [-10.63, -5.5, 28.45], [-4.93, -6.88, 28.13], [-7.78, -6.87, 28.13], [-4.21, -3.82, 27.76], [-2.06, -0.07, 27.56], [-8.56, -8.56, 26.45], [-6.41, -4.82, 26.25], [-2.85, -1.78, 25.88], [-3.54, -6.11, 25.9], [-6.41, -7.55, 25.46], [-4.51, -3.74, 25.23], [-4.08, -7.89, 24.31], [-8.69, -8.55, 24.05], [-5.1, -5.55, 23.63], [-1.49, -1.01, 23.65], [-10.79, -6.82, 23.2], [-6.78, -7.49, 22.94], [-8.45, -7.23, 22.09], [-4.51, -7.86, 21.95], [-2.92, -0.45, 21.33], [-3.72, -4.7, 21.47], [-6.61, -6.09, 20.93], [-11.27, -6.78, 20.89], [-8.46, -1.84, 32.87], [-3.88, -2.33, 32.75], [-6.97, -3.81, 32.64], [-9.79, -3.87, 32.52], [-6.29, -0.76, 32.29], [-8.01, -5.93, 32.24], [-4.36, -1.04, 30.81], [-8.33, -1.75, 30.6], [-2.69, -3.04, 30.42], [-5.58, -3.19, 30.37], [-8.5, -4.54, 30.08], [-6.04, -0.77, 29.92], [-8.65, -0.37, 28.62], [-4.15, -1.08, 28.45], [-7.09, -2.46, 28.13], [-1.31, -2.45, 28.13], [-10.69, -8.24, 27.76], [-8.53, -4.49, 27.56], [-2.08, -4.14, 26.45], [-8.57, -0.39, 26.25], [-9.32, -6.2, 25.87], [-5.7, -1.68, 25.9], [-8.57, -3.14, 25.45], [-10.98, -8.17, 25.23], [-6.24, -3.46, 24.31], [-2.24, -4.15, 24.05], [-7.25, -1.13, 23.62], [-7.97, -5.41, 23.6], [-4.3, -2.39, 23.21], [-8.98, -3.13, 22.94], [-2.01, -2.84, 22.12], [-6.64, -3.41, 21.93], [-9.45, -4.92, 21.22], [-5.79, -0.23, 21.47], [-8.88, -1.76, 21.01], [-4.7, -2.32, 20.86]], "relaxed_positions_A": [[-6.55, -8.06, 7.45], [-8.62, -0.94, 7.66], [-5.34, -6.36, 7.57], [-7.57, -5.7, 7.86], [-7.6, -3.2, 8.39], [-5.48, -2.55, 8.35], [-8.56, -7.82, 8.83], [-6.53, -0.8, 9.11], [-5.33, -4.66, 9.02], [-6.42, -6.86, 9.65], [-7.48, -4.83, 9.9], [-8.65, -1.56, 10.07], [-6.43, -2.97, 10.56], [-5.33, -8.45, 10.61], [-4.32, -6.33, 10.98], [-7.48, -8.56, 11.29], [-4.34, -3.78, 11.46], [-6.45, -5.39, 11.79], [-7.65, -1.92, 12.04], [-5.53, -1.2, 12.21], [-5.5, -7.65, 12.75], [-7.64, -6.94, 12.89], [-6.44, -3.44, 13.14], [-4.36, -5.1, 13.45], [-7.45, -0.29, 13.65], [-4.34, -2.47, 13.95], [-5.31, -0.43, 14.36], [-6.45, -5.91, 14.41], [-8.58, -7.34, 14.91], [-7.48, -3.99, 15.02], [-6.46, -2.02, 15.4], [-5.32, -4.2, 15.86], [-6.47, -8.23, 15.97], [-8.51, -0.95, 16.08], [-5.43, -6.31, 16.48], [-7.58, -5.59, 16.55], [-7.58, -3.24, 17.37], [-5.47, -2.57, 17.37], [-8.52, -7.82, 17.4], [-6.49, -0.69, 17.62], [-5.24, -4.02, 19.45], [-6.39, -7.03, 18.27], [-7.71, -3.96, 19.61], [-8.71, -1.27, 18.57], [-6.7, -2.07, 19.6], [-5.42, -8.44, 19.6], [-4.38, -6.42, 19.62], [-9.35, -7.14, 20.54], [-10.86, -8.06, 7.45], [-4.3, -0.94, 7.66], [-9.65, -6.36, 7.57], [-3.25, -5.7, 7.86], [-3.29, -3.2, 8.39], [-9.79, -2.55, 8.35], [-4.24, -7.82, 8.83], [-2.22, -0.8, 9.11], [-9.65, -4.66, 9.02], [-10.74, -6.86, 9.65], [-3.16, -4.83, 9.9], [-4.33, -1.56, 10.07], [-2.11, -2.97, 10.56], [-9.64, -8.45, 10.61], [-8.64, -6.33, 10.98], [-11.8, -8.56, 11.29], [-8.66, -3.78, 11.46], [-10.76, -5.39, 11.79], [-3.33, -1.92, 12.04], [-1.21, -1.2, 12.21], [-9.81, -7.65, 12.75], [-11.95, -6.94, 12.89], [-2.12, -3.44, 13.14], [-8.67, -5.1, 13.45], [-3.14, -0.29, 13.65], [-8.65, -2.47, 13.95], [-1.0, -0.43, 14.36], [-10.77, -5.91, 14.41], [-4.31, -7.34, 14.92], [-3.19, -4.02, 15.03], [-2.22, -1.99, 15.32], [-9.61, -4.14, 15.84], [-10.79, -8.06, 15.82], [-4.27, -1.02, 16.21], [-9.74, -6.24, 16.48], [-3.28, -5.56, 16.64], [-3.33, -3.17, 17.32], [-1.24, -2.3, 17.17], [-4.17, -7.81, 17.48], [-2.41, -0.71, 18.17], [-9.74, -3.97, 18.49], [-10.63, -6.63, 18.46], [-3.14, -4.75, 18.88], [-4.4, -1.65, 19.06], [-2.58, -2.85, 20.1], [-9.53, -8.58, 19.06], [-8.29, -5.85, 18.86], [-11.7, -8.48, 19.73], [-6.36, -6.31, 32.9], [-10.41, -6.8, 32.78], [-4.87, -8.27, 32.67], [-7.69, -8.34, 32.55], [-4.18, -5.23, 32.32], [-1.59, -1.56, 32.27], [-10.9, -5.5, 30.85], [-6.22, -6.21, 30.63], [-9.22, -7.5, 30.45], [-12.11, -7.66, 30.41], [-2.08, -0.17, 30.11], [-3.94, -5.23, 29.95], [-6.54, -4.83, 28.65], [-10.68, -5.54, 28.48], [-4.99, -6.93, 28.16], [-7.84, -6.91, 28.16], [-4.27, -3.86, 27.79], [-2.11, -0.12, 27.6], [-8.61, -8.61, 26.48], [-6.46, -4.86, 26.29], [-2.88, -1.82, 25.92], [-3.57, -6.18, 25.93], [-6.46, -7.59, 25.5], [-4.43, -3.82, 25.32], [-4.14, -7.92, 24.32], [-8.72, -8.63, 24.1], [-5.13, -5.58, 23.67], [-1.54, -1.05, 23.66], [-10.78, -6.88, 23.19], [-6.81, -7.54, 22.99], [-8.46, -7.31, 22.23], [-4.52, -7.89, 21.96], [-2.98, -0.46, 21.28], [-3.75, -4.75, 21.49], [-6.71, -6.22, 20.92], [-11.33, -6.79, 20.89], [-8.52, -1.88, 32.9], [-3.93, -2.38, 32.78], [-7.03, -3.85, 32.67], [-9.85, -3.92, 32.55], [-6.34, -0.81, 32.32], [-8.06, -5.98, 32.27], [-4.42, -1.08, 30.85], [-8.38, -1.79, 30.63], [-2.74, -3.08, 30.45], [-5.63, -3.24, 30.41], [-8.56, -4.59, 30.11], [-6.1, -0.81, 29.95], [-8.7, -0.41, 28.65], [-4.21, -1.12, 28.48], [-7.15, -2.5, 28.16], [-1.36, -2.49, 28.16], [-10.74, -8.28, 27.79], [-8.59, -4.54, 27.6], [-2.14, -4.19, 26.48], [-8.62, -0.44, 26.29], [-9.35, -6.25, 25.91], [-5.74, -1.77, 25.93], [-8.64, -3.17, 25.52], [-10.97, -8.22, 25.27], [-6.4, -3.5, 24.3], [-2.24, -4.19, 24.05], [-7.29, -1.18, 23.67], [-8.0, -5.45, 23.65], [-4.36, -2.47, 23.28], [-8.89, -3.13, 23.04], [-2.17, -2.78, 22.11], [-6.63, -3.51, 21.9], [-9.5, -4.74, 21.29], [-5.84, -0.52, 21.51], [-8.85, -1.77, 21.06], [-4.61, -2.47, 20.91]], "largest_force_eV_per_A": 0.218}, "notes_on_the_results": {"warnings": ["The joined cell has rearranged, moving an atom of Ni in Ni₃P by 2.4 Å, and another search could end elsewhere."]}, "run_times": ["structure search with the learned potential PET-MAD and D3 (168 atoms): 575 s on 16 vCPUs (AMD EPYC).", "r²SCAN+rVV10 relaxation of a slab in our DFT code, 7 runs (72 to 168 atoms): 74 to 1,051 s each on 16 vCPUs (AMD EPYC, Intel Xeon).", "r²SCAN+rVV10 single point of a slab in our DFT code, 7 runs (72 to 168 atoms): 63 to 561 s each on 16 vCPUs (AMD EPYC, Intel Xeon)."]}